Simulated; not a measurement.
{"formula": "Ga7Se10", "space_group": "R32", "property": "point defect", "of": {"defect": "I on Se's site", "site": ["Se", "9d", 0.5861, 0, 0]}, "method": {"name": "HSE06 supercell at one k-point, with the atoms held where r²SCAN+rVV10 left them after a search in PBEsol, and corrected for its size", "program": "VASP 6.6.1, with our DFT code for the band gap and the permittivities, and pydefect 0.10.1 for the correction"}, "notes": ["Charges from +1 to −1 were calculated, in a supercell of 68 atoms whose images lie 13.3 Å apart. There, at one mean-value k-point, away from Γ, VASP relaxed twelve defect structures with PBEsol, and then, with r²SCAN+rVV10, the best at each charge that the defect held. A relaxation stops, often at its first step in the second functional, once it is predicted to gain under 4 meV more in the first or 8 meV in the second, and that gain is counted. One that runs out of steps may have up to 50 meV left. The size correction (after Kumagai and Oba) uses a static permittivity of 9.0 to 11.2 by axis. Of three sites it is on the one that is lowest at a charge of +1, by 0.56 and 0.80 eV in PBEsol. Its other charges were started only there, and on another site its levels may differ. Of the five sites that Se has, only three were calculated.", "Only the nearest neighbours are listed, so longer bonds may be left out.", "The remaining notes are on the crystal's structure and ground state.", "The gap in r²SCAN+rVV10 is typically 20 to 30% too narrow, by our tests."], "caution": "Some of these results are doubtful; see the notes after them.", "values": {"host_band_gap_eV": 2.55, "stable_charges": [1, -1], "transition_levels": [{"charges": "+1/-1", "above_valence_band_eV": 2.02, "below_conduction_band_eV": 0.54}]}, "structure": {"cell": {"a": 13.298, "c": 16.694}, "sites": [["Ga", "6c", 0, 0, 0.0733], ["Ga", "18f", 0.0047, 0.4179, 0.7494], ["Ga", "18f", 0.0794, 0.1938, 0.2713], ["Se", "6c", 0, 0, 0.3306], ["Se", "9d", 0.5861, 0, 0], ["Se", "9e", 0.1749, 0, 0.5], ["Se", "18f", 0.0311, 0.465, 0.393], ["Se", "18f", 0.0557, 0.8648, 0.1311]], "relaxed_in": "r²SCAN+rVV10", "starting_structure": "a guess, made by putting other elements into another crystal's structure, and relaxing or resizing it with learned potentials"}, "ground_state": {"method": "r²SCAN+rVV10", "program": "our DFT code", "energy_above_hull_meV_per_atom": 3, "magnetic_order": "none"}, "notes_on_the_results": {"notes": ["VASP then ran HSE06 on three of the defect's structures and on the perfect cell, with the atoms held. Those are the states that were stable in r²SCAN or might become so, and the hybrid hasn't tested any other charge. The valence-band top is the perfect cell's highest level, moved by r²SCAN's step from its k-point to the true top, and the gap of 2.6 eV is HSE06's by our DFT code.", "As the Fermi level rises through the gap, the defect's charge goes from +1 to −1. (+1/−1) lies 2.02 eV above the valence-band top and 0.54 eV below the conduction-band bottom. It takes more than one electron at once (negative U), and there the charge 0 lies 0.12 eV higher.", "Counting from the valence-band top, the study from r²SCAN+rVV10's energies, in the same gap, has (+1/−1) at 1.92 eV.", "At a charge of +1, it has 2 Ga at 2.65 Å, where Se had 2 Ga at 2.36 Å. At a charge of −1, it has 2 Ga at 2.57 to 3.01 Å, where Se had 2 Ga at 2.36 Å, and one Se atom has moved 0.8 Å away from the defect's site.", "HSE06 often makes so wide a gap too narrow, by a few tenths of an eV or, in the widest, by over 2 eV, so levels may lie further from one edge or both than is given, and one just inside the true gap may be missed."], "on_the_method": {"known_error": "Twenty donors' levels were 0.13 eV from measured ones on average, but the eight deeper than 0.1 eV were 0.3 off and the worst 1.2."}}, "run_times": {"this_property": ["Our DFT code, r²SCAN single point (34 atoms, 3×3×3 k-mesh): 56 s on 4 vCPUs (AMD EPYC).", "Our DFT code, r²SCAN single point (34 atoms, 54 k-points): 32 s on 16 vCPUs (AMD EPYC).", "Our DFT code, r²SCAN single point with band energies, 2 runs (34 atoms, 3×3×3 k-mesh): 30 s (bands at 11 k-points) and 41 s (bands at 25 k-points) on 16 vCPUs (AMD EPYC).", "Our DFT code, HSE06 single point with band energies (34 atoms, 2×2×2 k-mesh, bands at 3 k-points): 4.3 min on 32 vCPUs (AMD EPYC).", "Our DFT code, r²SCAN single point with band energies (34 atoms, 3×3×3 k-mesh, bands at 4 k-points): 23 s on 16 vCPUs (AMD EPYC).", "Our DFT code, r²SCAN DFPT Γ-point phonons, permittivity and Born charges with their ground state (34 atoms, 3×3×3 k-mesh, further k-points of its own for the field's response): 6.1 min on 16 vCPUs (AMD EPYC).", "pydefect, finite-size charge corrections, 13 runs: 2 s each on 4 vCPUs, summing to 26 s.", "Its runs, timed or not, include those on the perfect crystal, and the semilocal search for the defect's structures."]}}